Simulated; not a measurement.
{"formula": "CaCu3Fe4O12", "space_group": "Im-3", "property": "optical response and colour of a metal", "method": {"name": "r²SCAN+U (U = 3 eV on Cu and 2.5 eV on Fe)", "program": "dft", "known_error": "In our tests on 21 metals, its reflectance near 633 nm missed the measured one by 4 percentage points in the median, but by 19 to 28 in copper, TiN and AuAl₂, and in an earlier test by 38 in VN."}, "notes": ["The spectrum is that of independent particles, without local fields or spin–orbit coupling. The free electrons' damping isn't calculated, but taken as 0.1 eV. The transitions between bands are smeared by 0.1 eV, and their lifetimes, which would smooth peaks and dips, are left out.", "A reflectance is a flat surface's at normal incidence, and the colour is that of its mirror reflection in daylight. They and ε are means over polarisations. The film is free-standing and has that mean ε, and the sunlight is AM1.5G. The sphere is far smaller than the wavelength, and a value for a range is a mean over photon energy. The dip is the lowest clear local minimum from 390 to 750 nm, and its place is only rough.", "These are the figures of the magnetic order that is given, and can change much with that order. The plasma energy and colour can be far off if the moments are false. Its magnetic order, with its orbitals, has less symmetry than the structure, and so adds to any difference between polarisations. Domains, or warmth, would average that part out.", "The remaining notes are on the crystal's structure and ground state.", "r²SCAN+U can choose the wrong magnetic order, or give one to a crystal that really has none."], "caution": "The crystal's structure or ground state is in some doubt; see the notes after the results.", "values": {"unscreened_plasma_energy_of_free_electrons_eV": null, "lowest_plasmon_eV": null, "interband_onset_eV": null, "reflectance_percent": {"450 nm": 28, "550 nm": 25, "633 nm": 29, "650 nm": 29}, "permittivity_at_633_nm": {"ε1": 4.5, "ε2": 6.6}, "dip_in_reflectance": {"wavelength_nm": 550, "reflectance_percent": 25}, "interband_ε2": {"0.5 eV": 14, "0.75 eV": 8.3, "1 eV": 10, "1.25 eV": 11, "1.5 eV": 8.2, "2 eV": 6.5, "3 eV": 6.6, "5 eV": 3.4}, "colour_CIELAB": {"L*": 59, "a*": 2, "b*": -2, "C*": 3}, "sunlight_absorbed_by_an_opaque_piece_percent": 68, "daylight_through_a_10_nm_film_percent": 55, "width_of_hyperbolic_range_eV": null, "absorption_of_a_small_sphere_in_water_um2_per_um3": {"400 to 700 nm": 15, "700 to 1350 nm": 7.7}, "mean_interband_ε2_from_800_to_2500_nm": 10}, "structure": {"cell": {"a": 7.346}, "sites": [["Ca", "2a", 0, 0, 0], ["Cu", "6b", 0, 0.5, 0.5], ["Fe", "8c", 0.25, 0.25, 0.25], ["O", "24g", 0, 0.1695, 0.3121]], "relaxed_in": "r²SCAN+U (U = 3 eV on Cu and 2.5 eV on Fe)", "starting_structure": "a calculated one from the Materials Project"}, "ground_state": {"method": "r²SCAN+U", "program": "dft", "energy_above_hull_meV_per_atom": 50, "magnetic_order": "ferrimagnetic"}, "notes_on_the_results": {"notes": ["In this method it is a semimetal, whose few free carriers depend on how the Fermi level is smeared. Their plasma energy comes out about 1.0 eV (1.0 at 39° from b, 1.0 at 37° from a and 0.9 at 55° from c), which is too rough to count as a value, and the plasmon gets none either.", "Up to 8 eV, the mean ε₂ of the transitions between bands has local peaks of 13 at 1.2 eV and 9.0 at 4.1 eV. It is already over 1 at 0.3 eV, the lowest energy that is looked at, so no onset is given.", "At 633 nm, depending on the polarisation, the reflectance runs from 27 to 32%, a contrast of 5 points.", "Between 0.5 and 5 eV, a small sphere of it in water absorbs with its most prominent peak at 4.68 eV, where its cross-section for each volume is 87 μm² per μm³ and ε is −1.0 + 3.8i. The sphere's plasmon needs ε₁ near −3.5 and a small ε₂.", "From 5.17 eV to 5.25 eV, ε₁ is negative for one polarisation and positive for another. But to count as hyperbolic it has to be larger in size than ε₂ in both, and no such range is 0.05 eV wide. Within that stretch it comes nearest at 5.21 eV, where ε is −0.13 + 2.7i at 35° from c and 0.14 + 2.7i at 55° from c.", "The order of its spins splits polarisations that the structure makes alike, so its contrast between polarisations and any hyperbolic range may owe something to that order, and aren't given as values.", "The remaining notes are on the crystal's structure and ground state.", "In its magnetic order, a distortion strains the crystal by up to 0.3% and shifts atoms by up to 0.02 Å, which is averaged out in the structure that is given.", "The crystal comes out as a metal with its U, which suits insulators: a U favours moments, and an order of charges or orbitals that would open a gap can be missed."]}, "run_times": {"this_property": ["r²SCAN+U single point with independent-particle optics (20 atoms, 8×8×8 k-mesh, 200 bands, k·p interpolation between the k-points, spin-polarised): 2.2 min on 16 vCPUs (AMD EPYC)."]}}